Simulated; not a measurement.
{"subject": "A step of wet etching: the In–P bond of InCl₂(H₂O)–PH₂, attacked in water by HBr, with 3 further water molecules", "context": "The cluster is a free molecule that stands for one site of InP, with no lattice to hold it. A metal starts with at most four neighbours here, fewer than it has in many solids, and so may react far more easily than its film. Its levels include its uptake of water, which is taken to be fast, so they aren't like for like with a nonmetal's. It can take up only the case's own few waters, which it shares with any second metal, so it may still have too few. The etchant is met in hydrobromic acid. Clusters and etchants are crossed systematically, so this needn't be a workable etch, and one step's rate isn't a film's etch rate.", "cluster_smiles": "[OH2]->[In:1]([Cl])([Cl])[PH2:2]", "etchant_smiles": "[BrH:3]", "numbered_atoms": "1 is the centre, 2 leaves it, and 3 or an atom like it attacks. Protons on N, O, S and halogens are free to move, so the names are of the starting forms.", "total_charge": 0, "method": {"search": "A learned potential (OrbMol-v2), with a correction for the solvent that we fitted to DFT, searched at random for the complexes, intermediates and saddles, with protons passing directly or by way of the other molecules. It kept only paths on which the named etchant breaks the named bond, though a water may bind the centre too, and which leave the cluster's other bonds whole. So an attack by another of the molecules, on another bond or on a capping group may be faster. Most of that search ran on a quicker network that we taught to copy the potential, which then refined the lowest. A second search tried more of the waters on each metal, and other ways of sharing them and their protons, at the minima and saddles of the likelier paths, and a third did so again at those that then seemed to decide the barrier. DFT converged those that seemed clearly lower, and ωB97M-V chose among them. B3LYP-D4 binds each of a metal's ligands about 10 kJ/mol more weakly than ωB97M-V. That, and its liking for H₃O⁺, were then allowed for in choosing those forms, the paths and the side wells. All structures are closed shells, so no path by way of radicals, or of the solid's own electrons and holes, was searched.", "structures_and_vibrations": "B3LYP-D4 in PySCF, in a C-PCM continuum of water with SMD's radii (but at least 2 Å for metals), then converged the lowest candidates, followed each saddle downhill to both its ends by relaxations in short steps, and gave the vibrations, by differences of its forces. Its basis is def2-SVP on H to F, and def2-TZVP on heavier atoms without the main groups' f functions, with diffuse functions on N, chalcogens and halogens. Every structure, vibration and energy here is from DFT or beyond. ", "energies": "Final energies are single points by PySCF, in the def2-TZVPD basis with density fitting, in SMD's continuum of water at 25 °C, with SMD18's radii for Br and I and at least 2 Å for each metal. Elements past Kr have def2's scalar-relativistic core potentials, and there is no other relativity, no spin–orbit coupling and no counterpoise correction. The second continuum is C-PCM, with 1.2 times the van der Waals radii (1.32 Å for H, and at least 2.4 Å for metals) and no surface tensions. The values in a vacuum are on the same structures. There most ions with two or more negative charges don't bind their last electrons, which only the basis holds in. CCSD(T) is a composite estimate of its basis limit in a vacuum, with ωB97M-V's solvation energy added: Hartree–Fock in quadruple zeta, MP2's correlation extrapolated from triple and quadruple zeta (both by PySCF), and Psi4's DLPNO-CCSD(T) less its local MP2 in triple zeta, with its normal cut-offs, but for a tight one on pairs and looser ones on triples. The bases are jun-cc-pV(n+d)Z for H, B to F and Al to Cl, cc-pwCVnZ for the d block, and aug-cc-pwCVnZ less its highest diffuse shell for the heavier p block, with core potentials from Cu on. The d block's outer cores and the heavier p block's d shells are correlated, and other cores are frozen. On 14 small reactions of ours, the local approximation was 0.014 eV (0.6% of their mean size) from canonical CCSD(T) on average, and at most 0.04 eV (3%), and bound every complex a little too weakly.", "charges_and_bond_orders": "Charges, Wiberg's bond orders (both in intrinsic atomic orbitals) and frontier levels are ωB97M-V's in SMD. Atoms are numbered by their lines in that point's own structure, and angles are in degrees.", "free_energies": "A free energy adds to each method's energy the zero-point and thermal terms of a rigid rotor and harmonic oscillator, with Grimme's free-rotor entropy for soft modes, at 1 mol/L. Each state is the lowest arrangement that was found for it, with no symmetry number or entropy of conformers, so values are for one bond. Changes of conformer and of hydrogen bonds, the moves of protons away from an intermediate's centre or within the reactants' and products' complexes, and a metal's uptake of water are all taken to be fast.", "barriers_and_rates": "The barrier is the largest rise in free energy along the path, from the separate reactants, their complex, or any intermediate that is reached before that rise's top. B3LYP-D4, with estimated thermal terms, judges which minima off the path are so reached. But where such a minimum seemed deep enough to raise the barrier, and its way in lay within about 30 kJ/mol of that top, ωB97M-V at 25 °C settles it for all methods. Every method's barrier is along the path that is lowest by ωB97M-V, which needn't be its own lowest. Rates are Eyring's, with no tunnelling or recrossing. The continuum is that of pure water at 25 °C at every temperature, which is a rough stand-in for a hot or concentrated bath, and its own entropy is counted in the energy. Bringing molecules together costs a gas's entropy here, so a barrier from the separate reactants probably grows too fast with temperature, by roughly 15 kJ/mol in 100 K, and these rates give no reliable activation energy."}, "known_errors": "These calculations missed their check against measurements, in every method. On 31 measured rates of molecules in water, ωB97M-V's barriers are 13 kJ/mol (17%) off on average, which is over a hundredfold in rate. It orders 49 of 53 clearly different pairs of molecules' rates rightly, but its differences are about as far off as the measured ones are large. Against 19 etch rates of Si, Ge and their compounds, each taken as one site's barrier, it's 27 kJ/mol (30%) off, and orders only 16 of 21 clear pairs rightly, so it doesn't predict selectivities. Its 22 activation energies are 30 kJ/mol (51%) too low on average. No molecule tested an oxidation, fluoride's attack on Si, or any bond of Si or Ge but Si–O, and nothing tested HfO₂, ZrO₂, a low-k film or any III–V compound but AlN. For metals, ωB97M-V's barriers are 15 kJ/mol (29%) too low on average for eight exchanges on dissolved Al and Ga. Against nine etch rates of metals' oxides they are 44 (54%) too low, and order only 8 of 14 clear pairs rightly. In our own tests, three new searches in place of the one, with an earlier and less thorough way of following them up, moved 102 barriers by 4 kJ/mol (6%) on average, 13 of them by over 10, and by at most 26. Converging and vibrating the structures again in a triple-zeta basis on every atom moved 21 smaller cases' barriers by 1.2 kJ/mol (1.4%) on average, and by at most 4. The forces leave out the grid's response. Adding it, on a finer grid, moved 34 structures' free energies by 0.3 kJ/mol on average (0.4% of a typical barrier), and by at most 3.", "separate_reactants": {"about": "The zero of every level is the cluster alone at 1 mol/L, and the etchant together with its waters at 1 mol/L, each in the continuum. That leaves out the coming together of Br⁻ and H₃O⁺ from a dilute bath, whose free energy is +25 kJ/mol by ωB97M-V at 1 mol/L, from three waters round each. Its metal has taken up no more water there, so the other levels include any that it then binds.", "cluster": {"centre": "In2", "centre's_charge": 1.11, "centre's_neighbours": [{"atoms": "In2–P3", "group": "PH₂, which leaves", "length_ang": 2.5, "bond_order": 0.93, "charge": -0.23}, {"atoms": "In2–O1", "group": "OH₂", "length_ang": 2.284, "bond_order": 0.26, "charge": -0.72, "hydrogen_bonds_accepted": 0, "angle_from_the_leaving_atom": 105}, {"atoms": "In2–Cl4", "group": "Cl", "length_ang": 2.434, "bond_order": 0.69, "charge": -0.54, "hydrogen_bonds_accepted": 0, "angle_from_the_leaving_atom": 123}, {"atoms": "In2–Cl5", "group": "Cl", "length_ang": 2.432, "bond_order": 0.68, "charge": -0.54, "hydrogen_bonds_accepted": 0, "angle_from_the_leaving_atom": 124}], "highest_filled_eV": -9.308, "lowest_empty_eV": 0.065}, "etchant_with_its_waters": {"molecules": "Br⁻ + H₃O⁺ + 2 H₂O", "highest_filled_eV": -9.061}}, "mechanism": "binding first: the metal takes a new group, beside its waters or in place of one, and the bond breaks afterwards", "lowest_path_found": [{"point": "the reactants' complex", "molecules": "InH₄POCl₂ + Br⁻ + H₃O⁺ + 2 H₂O", "free_energy_at_25_C_kJ_per_mol": {"ωB97M-V": 15.4, "PBE0-D3(BJ)": 10.1, "r²SCAN-D4": 12.9, "LC-ωPBE-D3(BJ)": 14.2, "ωB97M-V in C-PCM": 13.9}, "energy_without_thermal_terms_by_ωB97M-V_kJ_per_mol": -40.3, "centre": "In2", "centre's_charge": 1.09, "centre's_neighbours": [{"atoms": "In2–P5", "group": "PH₂, which leaves", "length_ang": 2.5, "bond_order": 0.94, "charge": -0.22}, {"atoms": "In2–O1", "group": "OH₂", "length_ang": 2.211, "bond_order": 0.32, "charge": -0.74, "hydrogen_bonds_accepted": 0, "angle_from_the_leaving_atom": 109}, {"atoms": "In2–Cl3", "group": "Cl", "length_ang": 2.429, "bond_order": 0.69, "charge": -0.53, "hydrogen_bonds_accepted": 0, "angle_from_the_leaving_atom": 125}, {"atoms": "In2–Cl4", "group": "Cl", "length_ang": 2.486, "bond_order": 0.6, "charge": -0.52, "hydrogen_bonds_accepted": 1, "angle_from_the_leaving_atom": 119}], "imaginary_modes_counted_as_real_per_cm": ["25i"]}, {"point": "saddle 1", "what": "Between the two ends of its descents, In2–Br6 forms.", "unstable_mode_per_cm": "42i", "that_mode_mostly_changes": ["In2–Br6"], "free_energy_at_25_C_kJ_per_mol": {"ωB97M-V": 25.3, "PBE0-D3(BJ)": 24.1, "r²SCAN-D4": 24.5, "LC-ωPBE-D3(BJ)": 26.5, "ωB97M-V in C-PCM": 17.9}, "energy_without_thermal_terms_by_ωB97M-V_kJ_per_mol": -38.6, "centre": "In2", "centre's_charge": 1.01, "centre's_neighbours": [{"atoms": "In2–P5", "group": "PH₂, which leaves", "length_ang": 2.503, "bond_order": 0.93, "charge": -0.22}, {"atoms": "In2–O1", "group": "OH₂", "length_ang": 2.236, "bond_order": 0.3, "charge": -0.73, "hydrogen_bonds_accepted": 0, "angle_from_the_leaving_atom": 118}, {"atoms": "In2–Cl3", "group": "Cl", "length_ang": 2.478, "bond_order": 0.63, "charge": -0.57, "hydrogen_bonds_accepted": 0, "angle_from_the_leaving_atom": 114}, {"atoms": "In2–Cl4", "group": "Cl", "length_ang": 2.481, "bond_order": 0.6, "charge": -0.51, "hydrogen_bonds_accepted": 1, "angle_from_the_leaving_atom": 124}, {"atoms": "In2–Br6", "group": "Br", "length_ang": 3.297, "bond_order": 0.23, "charge": -0.7, "hydrogen_bonds_accepted": 2, "angle_from_the_leaving_atom": 82}]}, {"point": "intermediate 1", "what": "an intermediate with the bond whole, and a new group other than water on the metal", "molecules": "InH₂PBrCl₂⁻ + H₃O⁺ + 3 H₂O", "free_energy_at_25_C_kJ_per_mol": {"ωB97M-V": -10.8, "PBE0-D3(BJ)": -20.8, "r²SCAN-D4": -13.0, "LC-ωPBE-D3(BJ)": -17.4, "ωB97M-V in C-PCM": -14.7}, "energy_without_thermal_terms_by_ωB97M-V_kJ_per_mol": -68.6, "centre": "In2", "centre's_charge": 0.91, "centre's_neighbours": [{"atoms": "In2–P5", "group": "PH₂, which leaves", "length_ang": 2.517, "bond_order": 0.87, "charge": -0.24}, {"atoms": "In2–Cl3", "group": "Cl", "length_ang": 2.481, "bond_order": 0.6, "charge": -0.54, "hydrogen_bonds_accepted": 1, "angle_from_the_leaving_atom": 115}, {"atoms": "In2–Cl4", "group": "Cl", "length_ang": 2.481, "bond_order": 0.6, "charge": -0.54, "hydrogen_bonds_accepted": 1, "angle_from_the_leaving_atom": 113}, {"atoms": "In2–Br6", "group": "Br", "length_ang": 2.591, "bond_order": 0.73, "charge": -0.49, "hydrogen_bonds_accepted": 0, "angle_from_the_leaving_atom": 120}]}, {"point": "saddle 2", "what": "Between the two ends of its descents, H17 moves from O8 to P5.", "unstable_mode_per_cm": "964i", "that_mode_mostly_changes": ["O8–H17", "P5–H17"], "free_energy_at_25_C_kJ_per_mol": {"ωB97M-V": 35.9, "PBE0-D3(BJ)": 20.2, "r²SCAN-D4": 23.9, "LC-ωPBE-D3(BJ)": 19.1, "ωB97M-V in C-PCM": 27.9}, "energy_without_thermal_terms_by_ωB97M-V_kJ_per_mol": -15.8, "centre": "In2", "centre's_charge": 0.98, "centre's_neighbours": [{"atoms": "In2–P5", "group": "PH₃, which leaves", "length_ang": 2.533, "bond_order": 0.73, "charge": 0.03}, {"atoms": "In2–Cl3", "group": "Cl", "length_ang": 2.443, "bond_order": 0.65, "charge": -0.52, "hydrogen_bonds_accepted": 1, "angle_from_the_leaving_atom": 112}, {"atoms": "In2–Cl4", "group": "Cl", "length_ang": 2.45, "bond_order": 0.64, "charge": -0.52, "hydrogen_bonds_accepted": 1, "angle_from_the_leaving_atom": 110}, {"atoms": "In2–Br6", "group": "Br", "length_ang": 2.56, "bond_order": 0.78, "charge": -0.45, "hydrogen_bonds_accepted": 0, "angle_from_the_leaving_atom": 118}], "other_changing_bonds": [{"atoms": "P5–H17", "length_ang": 1.601, "bond_order": 0.64}, {"atoms": "O8–H17", "length_ang": 1.362, "bond_order": 0.29}]}, {"point": "intermediate 2", "what": "an intermediate with the bond whole, and a new group other than water on the metal", "molecules": "InH₇PO₂BrCl₂ + 2 H₂O", "free_energy_at_25_C_kJ_per_mol": {"ωB97M-V": -25.5, "PBE0-D3(BJ)": -12.2, "r²SCAN-D4": -21.1, "LC-ωPBE-D3(BJ)": -33.1, "ωB97M-V in C-PCM": -43.5}, "energy_without_thermal_terms_by_ωB97M-V_kJ_per_mol": -82.5, "centre": "In2", "centre's_charge": 1.06, "centre's_neighbours": [{"atoms": "In2–P5", "group": "PH₃, which leaves", "length_ang": 2.708, "bond_order": 0.46, "charge": 0.21}, {"atoms": "In2–O1", "group": "OH₂", "length_ang": 2.321, "bond_order": 0.24, "charge": -0.74, "hydrogen_bonds_accepted": 0, "angle_from_the_leaving_atom": 83}, {"atoms": "In2–Cl3", "group": "Cl", "length_ang": 2.49, "bond_order": 0.61, "charge": -0.57, "hydrogen_bonds_accepted": 0, "angle_from_the_leaving_atom": 90}, {"atoms": "In2–Cl4", "group": "Cl", "length_ang": 2.501, "bond_order": 0.59, "charge": -0.54, "hydrogen_bonds_accepted": 1, "angle_from_the_leaving_atom": 169}, {"atoms": "In2–Br6", "group": "Br", "length_ang": 2.642, "bond_order": 0.66, "charge": -0.53, "hydrogen_bonds_accepted": 0, "angle_from_the_leaving_atom": 89}, {"atoms": "In2–O8", "group": "OH₂", "length_ang": 2.329, "bond_order": 0.24, "charge": -0.74, "hydrogen_bonds_accepted": 0, "angle_from_the_leaving_atom": 82}]}, {"point": "saddle 3", "what": "Between the two ends of its descents, In2–P5 breaks.", "unstable_mode_per_cm": "68i", "that_mode_mostly_changes": ["In2–P5"], "free_energy_at_25_C_kJ_per_mol": {"ωB97M-V": -20.4, "PBE0-D3(BJ)": -0.2, "r²SCAN-D4": -9.8, "LC-ωPBE-D3(BJ)": -21.0, "ωB97M-V in C-PCM": -31.0}, "energy_without_thermal_terms_by_ωB97M-V_kJ_per_mol": -69.3, "centre": "In2", "centre's_charge": 1.14, "centre's_neighbours": [{"atoms": "In2–P5", "group": "PH₃, which leaves", "length_ang": 3.847, "bond_order": 0.08, "charge": 0.05}, {"atoms": "In2–O1", "group": "OH₂", "length_ang": 2.207, "bond_order": 0.33, "charge": -0.74, "hydrogen_bonds_accepted": 0, "angle_from_the_leaving_atom": 70}, {"atoms": "In2–Cl3", "group": "Cl", "length_ang": 2.482, "bond_order": 0.62, "charge": -0.55, "hydrogen_bonds_accepted": 1, "angle_from_the_leaving_atom": 85}, {"atoms": "In2–Cl4", "group": "Cl", "length_ang": 2.443, "bond_order": 0.66, "charge": -0.53, "hydrogen_bonds_accepted": 0, "angle_from_the_leaving_atom": 72}, {"atoms": "In2–Br6", "group": "Br", "length_ang": 2.557, "bond_order": 0.77, "charge": -0.47, "hydrogen_bonds_accepted": 0, "angle_from_the_leaving_atom": 170}, {"atoms": "In2–O8", "group": "OH₂", "length_ang": 2.303, "bond_order": 0.26, "charge": -0.73, "hydrogen_bonds_accepted": 0, "angle_from_the_leaving_atom": 78}]}, {"point": "the products' complex", "molecules": "InH₆O₃BrCl₂ + H₃P + H₂O", "free_energy_at_25_C_kJ_per_mol": {"ωB97M-V": -34.3, "PBE0-D3(BJ)": -9.2, "r²SCAN-D4": -23.6, "LC-ωPBE-D3(BJ)": -33.1, "ωB97M-V in C-PCM": -49.5}, "energy_without_thermal_terms_by_ωB97M-V_kJ_per_mol": -86.4, "centre": "In2", "centre's_charge": 1.16, "centre's_neighbours": [{"atoms": "In2–P5", "group": "PH₃, which leaves", "length_ang": 4.611, "bond_order": 0, "charge": 0.06}, {"atoms": "In2–O1", "group": "OH₂", "length_ang": 2.303, "bond_order": 0.25, "charge": -0.73, "hydrogen_bonds_accepted": 0}, {"atoms": "In2–Cl3", "group": "Cl", "length_ang": 2.474, "bond_order": 0.63, "charge": -0.57, "hydrogen_bonds_accepted": 0}, {"atoms": "In2–Cl4", "group": "Cl", "length_ang": 2.472, "bond_order": 0.64, "charge": -0.56, "hydrogen_bonds_accepted": 0}, {"atoms": "In2–Br6", "group": "Br", "length_ang": 2.625, "bond_order": 0.67, "charge": -0.52, "hydrogen_bonds_accepted": 0}, {"atoms": "In2–O8", "group": "OH₂", "length_ang": 2.306, "bond_order": 0.25, "charge": -0.73, "hydrogen_bonds_accepted": 0}, {"atoms": "In2–O9", "group": "OH₂", "length_ang": 2.315, "bond_order": 0.24, "charge": -0.72, "hydrogen_bonds_accepted": 0}]}], "barrier": {"at_25_C_kJ_per_mol": {"ωB97M-V": 46.7, "PBE0-D3(BJ)": 41.0, "r²SCAN-D4": 36.9, "LC-ωPBE-D3(BJ)": 36.6, "ωB97M-V in C-PCM": 42.7}, "range_over_the_methods_kJ_per_mol": 10.1, "that_range_as_percent_of_ωB97M-V's_barrier": 22, "by_ωB97M-V_it_runs": "from intermediate 1 to saddle 2", "its_parts_by_ωB97M-V_kJ_per_mol": {"energy_in_a_vacuum": 33.2, "the_continuum": 19.7, "zero_point_energy": -9.2, "thermal_enthalpy": -2.2, "minus_T_times_entropy": 5.2}, "the_same_rise_by_the_structures'_B3LYP-D4_kJ_per_mol": 37.8}, "rates": [{"celsius": 25, "barrier_by_ωB97M-V_kJ_per_mol": 46.7, "log10_of_the_rate_per_second_with_1_mol_per_L_of_etchant_with_its_parts_together": {"ωB97M-V": 4.6, "PBE0-D3(BJ)": 5.6, "r²SCAN-D4": 6.3, "LC-ωPBE-D3(BJ)": 6.4, "ωB97M-V in C-PCM": 5.3}}, {"celsius": 80, "barrier_by_ωB97M-V_kJ_per_mol": 47.5, "log10_of_the_rate_per_second_with_1_mol_per_L_of_etchant_with_its_parts_together": {"ωB97M-V": 5.8, "PBE0-D3(BJ)": 6.7, "r²SCAN-D4": 7.3, "LC-ωPBE-D3(BJ)": 7.3, "ωB97M-V in C-PCM": 6.4}}], "ways_into_side_wells": [{"from": "intermediate 2", "to": "an intermediate with the bond whole, and no new group other than water on the metal", "point": "saddle 4", "what": "Between the two ends of its descents, In2–Br6 breaks.", "unstable_mode_per_cm": "15i", "that_mode_mostly_changes": ["In2–Br6"], "free_energy_at_25_C_kJ_per_mol": {"ωB97M-V": 11.5, "PBE0-D3(BJ)": 20.8, "r²SCAN-D4": 15.5, "LC-ωPBE-D3(BJ)": -1.5, "ωB97M-V in C-PCM": -1.9}, "energy_without_thermal_terms_by_ωB97M-V_kJ_per_mol": -51.4, "centre": "In2", "centre's_charge": 1.15, "centre's_neighbours": [{"atoms": "In2–P5", "group": "PH₃, which leaves", "length_ang": 2.589, "bond_order": 0.6, "charge": 0.26}, {"atoms": "In2–O1", "group": "OH₂", "length_ang": 2.289, "bond_order": 0.27, "charge": -0.74, "hydrogen_bonds_accepted": 0, "angle_from_the_leaving_atom": 90}, {"atoms": "In2–Cl3", "group": "Cl", "length_ang": 2.405, "bond_order": 0.72, "charge": -0.51, "hydrogen_bonds_accepted": 0, "angle_from_the_leaving_atom": 146}, {"atoms": "In2–Cl4", "group": "Cl", "length_ang": 2.439, "bond_order": 0.68, "charge": -0.54, "hydrogen_bonds_accepted": 0, "angle_from_the_leaving_atom": 105}, {"atoms": "In2–Br6", "group": "Br", "length_ang": 3.585, "bond_order": 0.14, "charge": -0.73, "hydrogen_bonds_accepted": 2, "angle_from_the_leaving_atom": 64}, {"atoms": "In2–O8", "group": "OH₂", "length_ang": 2.294, "bond_order": 0.27, "charge": -0.74, "hydrogen_bonds_accepted": 0, "angle_from_the_leaving_atom": 90}]}], "net_reaction": {"about": "That bond's reaction with the neutral reagent, between separate molecules in the continuum with no explicit water, each at 1 mol/L but for water, which is pure. Against eight measured equilibria, ωB97M-V's net reactions are 28 kJ/mol (109%) too favourable for the four in which HF replaces a borate's OH, and 6 (47%) off on average for the rest.", "smiles": "Br + [OH2]->[In]([PH2])([Cl])[Cl] >> P + [OH2]->[In]([Cl])([Cl])[Br]", "free_energy_at_25_C_kJ_per_mol": {"ωB97M-V": -63.6, "PBE0-D3(BJ)": -57.8, "r²SCAN-D4": -60.8, "LC-ωPBE-D3(BJ)": -64.9, "CCSD(T)": -65.2, "ωB97M-V in C-PCM": -60.0}, "energy_without_thermal_terms_by_ωB97M-V_kJ_per_mol": -67.3}, "other_saddles_or_held_points": {"about": "These are the structures' own B3LYP-D4 energies, with no thermal terms, above the reactants' complex. None is on the paths above.", "list": [{"between": ["the reactants' complex", "an intermediate with the bond whole, and no new group other than water on the metal"], "is_a_saddle": true, "energy_kJ_per_mol": 41.6, "changing_bonds_ang": ["P–H 1.61", "O–H 1.35"]}]}, "starts_in_the_search": 10255, "doubts": ["Some of these results are doubtful; see the notes after them."], "series": ["InCl₂(H₂O) bound to an element of group V, in which what changes is the group that leaves", "InCl₂(H₂O)–PH₂ with each etchant"], "structures_ang": {"the separate cluster": ["O -1.457 1.219 0.413", "In -0.078 -0.555 0.003", "P 2.156 0.456 -0.484", "Cl -1.442 -1.635 -1.698", "Cl -0.651 -1.696 2.074", "H -1.400 1.918 -0.262", "H -2.404 1.009 0.494", "H 2.559 -0.665 -1.261", "H 2.718 -0.049 0.721"], "the reactants' complex": ["O -0.754 -0.158 -1.293", "In 1.196 -1.119 -1.700", "Cl 2.126 0.734 -2.966", "Cl 2.298 -0.852 0.512", "P 0.809 -3.415 -2.612", "Br -2.612 -1.657 0.850", "O -1.290 0.474 2.907", "O 0.595 1.504 1.640", "O -0.493 2.450 -0.522", "H -1.321 -0.623 -0.617", "H -0.715 0.798 -1.032", "H 0.697 -3.972 -1.308", "H 2.204 -3.676 -2.712", "H -1.296 2.984 -0.400", "H -0.984 0.006 3.701", "H -1.713 -0.219 2.333", "H 1.172 0.770 1.305", "H 0.185 1.941 0.820", "H -0.194 1.056 2.195", "H 0.089 2.972 -1.099"], "saddle 1": ["O -0.899 0.120 -1.323", "In 0.850 -1.271 -1.389", "Cl 1.944 0.285 -2.977", "Cl 2.233 -0.771 0.610", "P 0.507 -3.570 -2.316", "Br -1.520 -2.269 0.675", "O -1.436 0.332 2.651", "O 0.522 1.569 1.714", "O -0.316 2.647 -0.497", "H -1.495 -0.261 -0.642", "H -0.706 1.057 -1.055", "H 1.008 -4.192 -1.141", "H 1.765 -3.584 -2.984", "H -1.063 3.264 -0.425", "H -1.290 0.062 3.573", "H -1.495 -0.510 2.133", "H 1.138 0.860 1.392", "H 0.201 2.059 0.884", "H -0.309 1.064 2.136", "H 0.361 3.109 -1.019"], "intermediate 1": ["O -1.536 -1.505 -1.213", "In -1.093 2.008 0.797", "Cl -2.023 1.660 -1.477", "Cl 1.110 3.002 0.237", "P -0.921 -0.074 2.201", "Br -2.432 4.055 1.651", "O 1.863 0.781 -1.973", "O 1.770 -1.906 1.241", "O 1.037 -1.525 -1.199", "H -1.800 -0.564 -1.293", "H -1.904 -1.797 -0.363", "H -2.213 -0.545 1.846", "H -1.343 0.561 3.399", "H 1.091 -1.417 1.751", "H 1.435 1.047 -2.802", "H 1.628 1.483 -1.329", "H 1.349 -0.596 -1.504", "H 2.610 -1.470 1.457", "H 1.362 -1.670 -0.239", "H 0.012 -1.527 -1.187"], "saddle 2": ["O -1.106 -1.121 2.474", "In 1.365 -0.570 -2.329", "Cl -0.570 -2.041 -2.573", "Cl 0.543 1.649 -2.964", "P 2.207 -0.516 0.060", "Br 3.014 -1.259 -4.161", "O -1.151 1.892 -0.169", "O 0.427 0.994 1.878", "O -2.207 -0.702 0.011", "H -1.575 -1.069 1.602", "H -1.797 -1.011 3.146", "H 3.541 -0.072 0.005", "H 2.358 -1.858 0.458", "H -0.670 1.962 -1.017", "H -0.144 0.251 2.229", "H -0.143 1.440 1.199", "H 1.304 0.316 1.089", "H -1.725 2.673 -0.129", "H -1.908 0.229 -0.101", "H -1.762 -1.186 -0.708"], "intermediate 2": ["O -0.894 -0.810 -1.025", "In -0.054 1.348 -0.878", "Cl -0.936 1.735 -3.174", "Cl 2.206 0.510 -1.547", "P -2.509 1.856 0.146", "Br 0.668 3.795 -0.192", "O 2.647 -2.360 -0.109", "O 0.362 0.672 1.311", "O 0.261 -1.999 1.085", "H -0.552 -1.390 -0.294", "H -0.670 -1.261 -1.855", "H -3.533 0.903 -0.021", "H -3.121 3.010 -0.380", "H -2.592 2.111 1.528", "H 2.613 -1.488 -0.554", "H 3.427 -2.315 0.466", "H 0.360 -0.319 1.394", "H 1.217 0.970 1.664", "H -0.058 -2.693 1.681", "H 1.156 -2.275 0.755"], "saddle 3": ["O 0.362 -1.478 0.173", "In 0.882 -0.539 -1.755", "Cl -1.234 -1.460 -2.671", "Cl 0.752 1.595 -2.938", "P -1.404 1.794 0.276", "Br 2.661 -2.093 -2.734", "O 1.537 0.057 2.086", "O 2.392 0.578 -0.423", "O -2.269 -1.827 0.407", "H -0.621 -1.594 0.326", "H 0.720 -1.004 0.965", "H -2.350 1.415 -0.711", "H -2.319 1.692 1.359", "H -1.593 3.190 0.091", "H 0.970 0.715 2.518", "H 2.122 -0.289 2.780", "H 2.187 0.515 0.546", "H 2.410 1.526 -0.635", "H -2.729 -1.111 0.874", "H -2.474 -1.684 -0.535"], "the products' complex": ["O -1.211 -2.252 -0.488", "In -1.243 -0.154 -1.435", "Cl -0.798 -1.177 -3.644", "Cl -3.712 -0.275 -1.388", "P 2.190 2.304 0.417", "Br -0.889 2.382 -2.014", "O -0.109 -1.730 1.949", "O -1.193 0.470 0.784", "O 1.007 -0.466 -0.992", "H -2.101 -2.631 -0.391", "H -0.451 -2.095 2.780", "H 3.248 2.511 1.339", "H 1.207 3.008 1.156", "H 2.526 3.376 -0.445", "H -0.823 -2.229 0.423", "H 0.857 -1.805 2.007", "H -0.720 1.302 0.949", "H -0.750 -0.216 1.344", "H 1.438 0.307 -0.555", "H 1.525 -0.630 -1.798"], "saddle 4": ["O -2.471 -0.315 -0.726", "In -0.824 -0.385 0.861", "Cl -1.398 1.859 1.509", "Cl -2.120 -1.954 2.205", "P 0.630 -1.852 -0.699", "Br 1.303 1.397 -1.409", "O -1.784 1.468 -2.553", "O 0.869 -0.370 2.410", "O 2.787 1.217 1.521", "H -2.612 -1.168 -1.171", "H -2.272 0.350 -1.453", "H 0.435 -3.232 -0.486", "H 2.015 -1.694 -0.555", "H 0.383 -1.699 -2.070", "H -0.848 1.591 -2.273", "H -2.208 2.327 -2.396", "H 1.257 -1.249 2.551", "H 1.630 0.226 2.132", "H 2.415 1.408 0.629", "H 2.814 2.075 1.973"]}, "notes_on_the_results": {"doubts": ["For saddle 4: the surface is so flat that the vibrations don't confirm it as a saddle."]}, "run_times": ["search by a learned potential (OrbMol-v2) plus a model of solvation, 6 runs (11 to 20 atoms): 127 to 1,408 s each on 16 vCPUs (AMD EPYC).", "convergence of saddles, with the descents to their ends, by B3LYP-D4 in C-PCM water, in PySCF, 5 runs (20 atoms): 617 to 700 s each on 8 vCPUs (AMD EPYC, Intel Xeon).", "relaxation of the lowest candidates by B3LYP-D4 in C-PCM water, in PySCF, 4 runs (20 atoms): 380 to 553 s each on 8 vCPUs (AMD EPYC, Intel Xeon).", "vibrations by B3LYP-D4 in C-PCM water, in PySCF, 8 runs (20 atoms): 530 to 690 s each on 16 vCPUs (AMD EPYC).", "def2-TZVPD single points in PySCF, in four functionals in SMD water, and in ωB97M-V also in C-PCM and a vacuum, 14 runs (2 to 20 atoms): 16 to 963 s each on 4 vCPUs (AMD EPYC, Intel Xeon).", "search by a learned potential (OrbMol-v2) plus a model of solvation, 4 runs (2 to 9 atoms): 14 to 198 s each on 4 vCPUs (AMD EPYC).", "relaxation of the lowest candidates by B3LYP-D4 in C-PCM water, in PySCF, 5 runs (2 to 11 atoms): 14 to 141 s each on 4 vCPUs (AMD EPYC).", "vibrations by B3LYP-D4 in C-PCM water, in PySCF, 5 runs (2 to 11 atoms): 7 to 268 s each on 4 vCPUs (AMD EPYC, Intel Xeon)."]}